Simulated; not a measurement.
{"title": "CF₄ breaking its C–F bond, on bare amorphous InGaZnO₄", "sort": "an etchant's dissociation", "process": "chemical etching, by neutral molecules or atoms in a vacuum, with no ions, light or solvent", "equation": "the surface + CF₄(g) → CF₃ (on 1 O) + F (on 1 Ga and 1 Zn)", "notation": "A star marks an atom that is bound to the rest of the solid, a dot a dangling bond, and (g) one molecule or atom in the gas.", "surface": "bare amorphous InGaZnO₄.", "molecules": ["CF₄, carbon tetrafluoride"], "series": [{"series": "A molecule breaks one of its bonds on a bare surface (the surface: bare amorphous InGaZnO₄)", "what_changes": "the etchant", "here": "CF₄"}, {"series": "A molecule breaks one of its bonds on a bare surface (the etchant: CF₄)", "what_changes": "the surface and its site", "here": "bare amorphous InGaZnO₄"}], "method": {"slab": "The slab was cut from a glass that the learned potential PET-MAD-S 1.6 quenched from the melt, and that r²SCAN+rVV10 relaxed to zero stress. Its lower part is held, and carries three split water molecules. That potential placed the water, and annealed the slab, and r²SCAN+rVV10 then chose among several forms. For this record DFT relaxed all but the 49 held atoms of the slab's 93 (Ga₁₂In₁₂Zn₁₂H₆O₅₁), in a periodic cell of 10.83 by 10.76 Å at 88° (1.16 nm²) that is 27.5 Å high. The cell's sides and the held atoms' places were set beforehand, with our DFT code, another plane-wave PAW code.", "dft": "Plane-wave PAW DFT in VASP 6.6.1, with a cutoff of 500 eV, the Γ point alone, Gaussian smearing of 0.01 eV and a dipole correction. Each gas is one molecule in a box, at the same cutoff. The PAW datasets are VASP's C_GW_new, F_GW_new, Ga_d, H_GW, In_d, O_GW_new and Zn_GW, whose projectors are applied in real space on slabs. Structures were converged on r²SCAN+rVV10's own forces, to 0.03 eV/Å unless a doubt says otherwise, by our optimiser, in which a learned potential only chooses the next point. Each energy is then a single point from a fresh start, with its total moment held at a whole number. Where a closed shell on a slab had orbitals that polarise easily, or a narrow gap, a start with opposed moments was tried too, and a triplet if that won, if the gap was narrow or, in r²SCAN+rVV10, if one atom had filled and empty levels close together. A molecule with a small gap was tried at other total moments. Other methods began from r²SCAN+rVV10's moments, and on a slab kept an open shell's total. The lowest state is given, and that search can miss a lower one. The values in HSE06-D3(BJ), rev-vdW-DF2 and RPBE are such single points on r²SCAN+rVV10's structures, and not those methods' own minima or saddles. RPBE has no dispersion term, so can put a state that dispersion binds, as it does a large adsorbed molecule, far too high. Short launches in RPBE start each run, seed its spins, and print the charges of r²SCAN+rVV10's orbitals, which they then hold still. Their energies and forces, of which VASP can warn, aren't used. HSE06's exact exchange is on VASP's coarser grid (PRECFOCK = Fast), which by an estimate puts about 1% of such cases off by 0.02 to 0.05 eV, or over 10% of a small value.", "search": "Paths were searched with the potential PET-MAD (PET-MAD-S 1.6, learned from r²SCAN without spin), with D3(BJ) added. From 16 choices of reacting atoms it relaxed 112 poses with the bonds half made, tried to climb from 17 of them to saddles, and drove the bonds from 10 other starts, and found 11 paths, repeats included. The choices were of these sorts: with F drawn to In and C to O; with F drawn to Ga and C to O; with F drawn to Zn and C to O. 5 of the lowest paths were then tried in DFT. The record gives one that runs downhill from the gas if there is one, and otherwise the lowest, preferring those without side reactions. Each saddle has a negative curvature in DFT, and was followed down on both sides. A lower path, or another reaction altogether, may exist. Any barrier between the gas and the path's start wasn't searched for in DFT. Beside those counts, a second search from 40 new starts, with another learned potential, offered DFT no further path. The lowest product was sought from poses of the whole gas, and then by 205 relaxations in another learned potential, with the fragments set down at random sites or as in like cases' products. DFT relaxed 4 of the forms that those searches gave. The times that are listed leave out those searches' runs on the potentials.", "zero_point_terms": "They are harmonic, from the vibrations of 12 atoms at and around the reacting bonds, with all the others held. DFT's are from central differences of 0.03 Å, which soften the turning of an X–H, so that a free H₂'s or HF's reads up to about 200i cm⁻¹. "}, "known_errors": ["This sort of step hasn't been checked against measurements. Where 17 saddles from the same search were set against experiments, mostly for small molecules on silicon and metals, r²SCAN+rVV10's energy from the gas was off by 0.38 eV on average (70% of their mean size), and too low in 16. These checks, and any counts of repeated searches, are from calculations in our DFT code, another code. The quickest 26 of 28 steps that were searched afresh in both codes had the same sort of outcome, though in one a search found only a part of the path. Their r²SCAN+rVV10 barriers and other energies differed by a mean 0.018 eV (under 2%), and by at most 0.05 eV but for two reaction energies (0.13 and 0.28 eV), whose searches probably found different products. The other 2 weren't compared.", "In a random 44 steps with a whole barrier, a harder search from another seed moved that by a mean 0.04 eV (3%), and lowered no highest saddle by over 0.05 eV, but in two it found only a barrier 0.3 or 0.5 eV (5 or 48%) higher. Of eight with a partial or stray path, it lowered one by 1.05 eV (75% of those barriers' mean). Of 11 with no barrier, it gave a saddle in one. ", "Energies are electronic ones, extrapolated to no smearing, with no zero-point, thermal or entropy terms and no spin–orbit coupling. They hold for this slab and coverage, and the slab's size wasn't varied for this case.", "The usual search tries only some starts, at nearby pairs of sites, so for a dissociation it can miss a much easier route, such as an attack from another side or by a farther atom."], "doubts": ["This is one patch of 1.2 nm² of one glass, whose sites differ from each other and from other patches'."], "reacting_bonds": {"mechanism_searched": "One C–F bond parts. The halves were drawn towards open atoms of the surface, but are free to end anywhere, or to part further.", "site_and_mechanism": "with F drawn to Zn and C to O", "bonds_to_break": ["F95–C94"], "pairs_that_the_search_drew_together": ["Zn62–F95", "O66–C94"]}, "outcome": "One saddle was found on the path. The lowest product found with no other bond of the gas parted is CF₃ (on 1 O and 1 Zn) + F (on 1 Ga).", "values": [{"quantity": "barrier"}, {"quantity": "saddle's energy from the gas"}, {"quantity": "reverse barrier"}, {"quantity": "largest rise"}, {"quantity": "adsorption energy"}, {"quantity": "reaction energy", "definition": "The energy of the path's end less that of the reactants apart. It's negative where the step releases energy. The product is the minimum in which this path ends, and may not be the lowest.", "eV": {"r²SCAN+rVV10": -1.73, "HSE06-D3(BJ)": -1.57, "rev-vdW-DF2": -1.41, "RPBE": -0.82}, "agreement": "The slab's 3 methods with dispersion agree on the sign, and span 0.32 eV, or 18% of r²SCAN+rVV10's value. RPBE, without dispersion, has the same sign as r²SCAN+rVV10.", "zero_point_term_to_add_eV": {"r²SCAN+rVV10": 0.02}}, {"quantity": "reaction energy to the lowest product found", "definition": "The energy of the same bond's splitting, to the lowest product of a separate search over sites and conformers, which a learned potential proposed and DFT relaxed. No path to that product was calculated. This case's series take this value. In it C94 is bonded to O66, F96, F98 and F97; F95 is bonded to Ga81. The lowest product also has O66–Ga81 parted, which its energy includes.", "eV": {"r²SCAN+rVV10": -2.15, "HSE06-D3(BJ)": -2.02, "rev-vdW-DF2": -1.82, "RPBE": -1.25}, "agreement": "The slab's 3 methods with dispersion agree on the sign, and span 0.33 eV, or 15% of r²SCAN+rVV10's value. RPBE, without dispersion, has the same sign as r²SCAN+rVV10."}], "states": {"about": "All of these are r²SCAN+rVV10's, unless a key names another method. An atom's number is its place in the cell, and a bonded neighbour is any atom within about 1.3 times the sum of the covalent radii, which at a saddle can be a mere contact. Energies count from the surface before the step, with any arriving gas far away. An imaginary wavenumber is from DFT's curvature along a direction that the optimiser's model gave, so its size is roughly a lower limit. Stiff vibrations are the harmonic ones above 1300 cm⁻¹, of the atoms around the reacting bonds alone. A slab's gap and edges are those of the whole thin slab at its k-points, surface states and underside included, so they aren't the material's own. Where a molecule has no bound empty level, its LUMO is a state of its box. The dipole is the whole cell's, and is positive where its positive end is on top. Bader's charges are from VASP's smooth valence density, in basins that critic2 found, and in tests lay up to 0.23 e from those of our DFT code (about 6% of Si's, and 10% of H's). ", "in_order": [{"state": "the surface before the step", "is": "a minimum", "bonded_neighbours_Å": {"Zn62": "O74 1.87, O71 1.90, O80 1.94", "O66": "Ga81 1.82, Ga83 1.83"}, "bader_charges_e": {"Zn62": 1.25, "O66": -1.18}, "gap_eV": {"r²SCAN+rVV10": 1.92, "HSE06-D3(BJ)": 2.99}, "band_edges_from_the_vacuum_eV": {"r²SCAN+rVV10": {"highest_filled": -7.24, "lowest_empty": -5.32}, "HSE06-D3(BJ)": {"highest_filled": -8.03, "lowest_empty": -5.04}}, "dipole_e_Å": -1.21}, {"state": "the arriving gas", "is": "a molecule of CF₄", "lengths_Å": {"F95–C94": 1.32}, "bonded_neighbours_Å": {"C94": "F97 1.32, F98 1.32, F95 1.32, F96 1.32", "F95": "C94 1.32"}, "bader_charges_e": {"C94": 2.64, "F95": -0.66}, "homo_lumo_gap_eV": {"r²SCAN+rVV10": 10.78, "HSE06-D3(BJ)": 11.86}}, {"state": "the adsorbed complex", "is": "a minimum off the path, the lowest that was found with the gas whole, which may lie at another site", "energy_eV": -0.44, "lengths_Å": {"F95–C94": 1.34, "F97–In63": 3.02, "F95–Ga83": 2.96}, "bonded_neighbours_Å": {"In63": "O76 1.98, O82 2.01, O68 2.08, O72 2.31", "Ga83": "O66 1.83, O71 1.84, O78 1.86, O67 1.96", "C94": "F96 1.31, F98 1.31, F95 1.34, F97 1.34", "F95": "C94 1.34", "F97": "C94 1.34"}, "bader_charges_e": {"In63": 1.82, "Ga83": 1.84, "C94": 2.63, "F95": -0.68, "F97": -0.67, "sum over the atoms from the gas": -0.03}, "gap_eV": {"r²SCAN+rVV10": 1.95, "HSE06-D3(BJ)": 3.01}, "dipole_e_Å": -1.11}, {"state": "the path's start", "is": "a minimum", "energy_eV": -0.38, "lengths_Å": {"F95–C94": 1.37, "Zn62–F95": 2.37, "O66–C94": 3.37}}, {"state": "the saddle", "is": "a saddle", "lengths_Å": {"F95–C94": 1.99, "Zn62–F95": 1.97, "O66–C94": 2.12}, "imaginary_wavenumber_per_cm": 306, "stiff_vibrations_per_cm": [1365], "bonded_neighbours_Å": {"Zn62": "O74 1.89, O71 1.97, O80 2.03, F95 1.97", "O66": "Ga81 1.87, Ga83 1.88", "C94": "F96 1.29, F97 1.30, F98 1.31", "F95": "Zn62 1.97"}, "bader_charges_e": {"Zn62": 1.33, "O66": -1.09, "C94": 2.39, "F95": -0.69, "sum over the atoms from the gas": -0.2}, "gap_eV": {"r²SCAN+rVV10": 1.89, "HSE06-D3(BJ)": 3.0}, "dipole_e_Å": -0.75}, {"state": "the path's end", "is": "a minimum", "energy_eV": -1.73, "lengths_Å": {"F95–C94": 3.02, "Zn62–F95": 2.02, "O66–C94": 1.34}, "bonded_neighbours_Å": {"Zn62": "O74 1.89, O71 1.96, O80 2.03, F95 2.02", "O66": "C94 1.34, Ga81 1.92, Ga83 2.16", "C94": "F97 1.34, F96 1.34, F98 1.35, O66 1.34", "F95": "Ga83 1.98, Zn62 2.02"}, "bader_charges_e": {"Zn62": 1.33, "O66": -1.25, "C94": 2.53, "F95": -0.76, "sum over the atoms from the gas": -0.21}, "gap_eV": {"r²SCAN+rVV10": 1.97, "HSE06-D3(BJ)": 3.05}, "dipole_e_Å": -1.2, "other_bonds_since_the_reactants": "Ga83–F95 formed"}]}, "structures": {"about": "Positions in Å of the reacting groups and the atoms that hold them, with the vacuum along +z. The minima and saddles are r²SCAN+rVV10's. The slab is periodic in its plane, so two bonded atoms may be printed a cell apart.", "the path's start": "Zn62 9.03 0.11 15.47; O66 7.10 -2.86 17.03; O71 7.15 -0.11 15.23; O74 9.40 1.95 15.41; O80 10.37 -1.17 14.87; Ga81 8.27 -3.93 16.13; Ga83 6.71 -1.86 15.54; C94 8.67 -0.46 18.78; F95 9.43 -0.70 17.66; F96 7.49 -0.04 18.38; F97 8.59 -1.56 19.47; F98 9.28 0.48 19.47", "the saddle": "Zn62 9.04 0.08 15.71; O66 7.07 -2.90 17.02; O71 7.14 -0.09 15.21; O74 9.39 1.91 15.42; O80 10.41 -1.15 14.83; Ga81 8.32 -3.95 16.10; Ga83 6.74 -1.83 15.51; C94 7.82 -1.86 18.71; F95 8.90 -1.24 17.16; F96 6.78 -1.10 18.63; F97 7.66 -3.03 19.26; F98 8.78 -1.28 19.38", "the path's end": "Zn62 9.03 0.05 15.69; O66 6.73 -3.50 16.81; O71 7.18 -0.05 15.02; O74 9.45 1.88 15.44; O80 10.41 -1.18 14.86; Ga81 8.36 -4.10 16.00; Ga83 6.86 -1.76 15.52; C94 6.46 -3.48 18.12; F95 8.24 -1.37 16.89; F96 5.87 -2.31 18.45; F97 5.63 -4.47 18.47; F98 7.58 -3.61 18.85"}, "run_times": ["search for the step's paths with the learned potential PET-MAD and D3(BJ) (98 atoms): 1,967 s on 16 vCPUs (AMD EPYC).", "starts for a second search with the learned potential PET-MAD and D3(BJ) (98 atoms): 473 s on 8 vCPUs (AMD EPYC).", "searches for saddles and their ends with a learned potential, and not DFT (98 atoms): 87 s on one shared H100.", "r²SCAN+rVV10 relaxation in VASP, with the learned potential PET-MAD choosing the steps, 9 runs (93 to 98 atoms): 796 to 2,638 s each on 32 vCPUs (AMD EPYC, Intel Xeon).", "r²SCAN+rVV10 single point in VASP, after a rough start in RPBE, 12 runs (93 to 98 atoms): 747 to 2,387 s each on 32 vCPUs (AMD EPYC, Intel Xeon).", "r²SCAN+rVV10 relaxation of a molecule in VASP, with the learned potential PET-MAD choosing the steps (5 atoms): 335 s on 8 vCPUs (AMD EPYC).", "r²SCAN+rVV10 single point of a molecule in VASP, after a rough start in RPBE (5 atoms): 136 s on 8 vCPUs (AMD EPYC).", "r²SCAN+rVV10 search for saddles and their ends in VASP, with the learned potential PET-MAD choosing the steps (98 atoms): 20,975 s on 32 vCPUs (AMD EPYC).", "rev-vdW-DF2 single point in VASP, after a rough start in RPBE, 5 runs (93 to 98 atoms): 1,370 to 2,523 s each on 16 vCPUs (AMD EPYC).", "RPBE single point in VASP, after a rough start in RPBE, 5 runs (93 to 98 atoms): 780 to 1,425 s each on 16 vCPUs (AMD EPYC, Intel Xeon).", "HSE06-D3(BJ) single point in VASP, after a rough start in RPBE, 5 runs (93 to 98 atoms): 853 to 1,545 s each on 32 vCPUs (AMD EPYC).", "rev-vdW-DF2 single point of a molecule in VASP, after a rough start in RPBE (5 atoms): 41 s on 8 vCPUs (AMD EPYC).", "RPBE single point of a molecule in VASP, after a rough start in RPBE (5 atoms): 19 s on 8 vCPUs (AMD EPYC).", "HSE06-D3(BJ) single point of a molecule in VASP, after a rough start in RPBE (5 atoms): 29 s on 8 vCPUs (AMD EPYC).", "r²SCAN+rVV10 force constants by finite differences in VASP, 4 runs (93 to 98 atoms): 7,409 to 11,801 s each on 32 vCPUs (AMD EPYC).", "r²SCAN+rVV10 force constants by finite differences in VASP (5 atoms): 697 s on 8 vCPUs (AMD EPYC)."]}